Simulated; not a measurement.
{"formula": "K2TlFeF6", "space_group": "P2_1/c", "property": "magnetic ordering temperature, exchange couplings and magnons", "method": {"name": "r²SCAN+U (U = 2.5 eV on Fe) fit to collinear orders' energies, with a classical Monte Carlo", "program": "The DFT code and UppASD 6.0.2", "known_error": "On oxides and fluorides with a U it was mostly too low, and came within a quarter of the measured ordering temperature for 7 of 9 in our first test but only 1 of 11 in a second, where it gave 0.1 to 2 times the measured one, and it was far too high for a ferromagnetic iodide."}, "notes": ["The couplings are from the energies of collinear orders, with the relaxed crystal held. 17 runs were made, in cells of up to 40 atoms. The k-meshes have 16 to 36 points.", "The Curie–Weiss temperature is much rougher than an ordering temperature, and can have the wrong sign where couplings compete.", "A coupling's neighbours are the number of such pairs that an atom of its first site has, on average.", "With the same couplings, quantum spins S would have mean-field and Curie–Weiss temperatures (S + 1)/S times as large as these classical ones.", "With a U the couplings and magnons may still be too strong. Classical spins order too low, which can hide that in the temperature.", "The values leave out spin–orbit coupling.", "The remaining notes are on the crystal's structure and ground state.", "In our tests on five chlorides and bromides, the gap in r²SCAN with a U was up to 1.5 eV too narrow. We have tested no fluoride, whose gap may be several eV too narrow.", "r²SCAN+U can choose the wrong magnetic order, or give one to a crystal that really has none."], "caution": "Some of these results are doubtful; see the notes after them.", "values": {"neel_temperature_K": 3.7, "mean_field_temperature_K": 5.3, "curie_weiss_temperature_K": -7.4, "model_keeps_the_order": true, "magnon_bandwidth_meV": 0.66, "mean_spins_with_what_they_induce_μB": {"Fe": 5.0}, "chief_couplings": [{"pair": "Fe–Fe", "distance_Å": 6.13, "neighbours": 2, "spins": "opposed", "J_meV": -0.07}, {"pair": "Fe–Fe", "distance_Å": 6.21, "neighbours": 4, "spins": "parallel", "J_meV": -0.04}, {"pair": "Fe–Fe", "distance_Å": 6.26, "neighbours": 4, "spins": "opposed", "J_meV": -0.08}, {"pair": "Fe–Fe", "distance_Å": 6.47, "neighbours": 2, "spins": "parallel", "J_meV": -0.06}, {"pair": "Fe–Fe", "distance_Å": 8.72, "neighbours": 2, "spins": "opposed", "J_meV": -0.15}, {"pair": "Fe–Fe", "distance_Å": 8.91, "neighbours": 2, "spins": "opposed", "J_meV": -0.43}]}, "structure": {"cell": {"a": 6.127, "b": 6.475, "c": 10.716, "beta": 125.53}, "sites": [["K", "4e", 0.2621, 0.0523, 0.7446], ["Tl", "2a", 0, 0, 0], ["Fe", "2d", 0.5, 0, 0.5], ["F", "4e", 0.1843, 0.0632, 0.2953], ["F", "4e", 0.2829, 0.6639, 0.0417], ["F", "4e", 0.4259, 0.2445, 0.5773]], "relaxed_in": "r²SCAN+U (U = 2.5 eV on Fe)", "starting_structure": "a calculated one from the Alexandria database"}, "ground_state": {"method": "r²SCAN+U", "program": "dft", "energy_above_hull_meV_per_atom": 19, "magnetic_order": "antiferromagnetic"}, "notes_on_the_results": {"notes": ["They are fitted to E = −Σ J e·e over pairs of unit vectors, so a positive J favours parallel spins. There are 6 couplings, out to 8.9 Å, which take in those of longer bonds. The fit has no separate term for one bond within that reach, at 8.91 Å, so its coupling is either missing or taken in by others. The fit misses the energies by 0.00 meV per spin, where those energies span 1.7 meV per spin.", "All of one atom's couplings add up to: Fe +1.38 meV. In such a sum each counts as positive where it favours this order. In the model, parallel spins lie 1.7 meV per spin above this order, with the structure held.", "In the model this order is stable against every small turn, so no spiral, canting or other order lies lower.", "The order's stiffness depends on distant couplings, which stand in for all longer ones, so the Monte Carlo's figure is rough.", "The magnons are from linear spin-wave theory without anisotropy, and long waves travel at 0.51 km/s in the fastest direction and 0.38 in the slowest. But the long waves depend too much on distant couplings for that to be given as a value."]}, "run_times": {"this_property": ["r²SCAN+U single point, 16 runs (spin-polarised): from 7 s (20 atoms, 36 k-points) to 35 s (40 atoms, 16 k-points) on 16 vCPUs, summing to 5.7 min.", "r²SCAN+U single point (20 atoms, 36 k-points, spin-polarised): 34 s on 4 vCPUs (Intel Xeon).", "UppASD, classical Heisenberg Monte Carlo temperature scan with the model's ground state and spin waves (4 spins and 32 couplings per cell, supercells of some thousands of spins): 13 s on 16 vCPUs (Intel Xeon).", "Together these used 97 vCPU-minutes."]}}